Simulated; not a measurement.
{"material": "amorphous La₀.₅Y₀.₅O₁.₀₉N₀.₂₇ on 4H-SiC", "family": "amorphous insulators on GaN and silicon carbide", "design": {"channel": "4H-SiC", "host": "La", "guest": "Y", "share": 0.5, "nitrogen": 0.2}, "what": "one cell of amorphous La₀.₅Y₀.₅O₁.₀₉N₀.₂₇", "formula": "La20Y20N10O45", "method": "Quenched from the melt with the learned potential PET-MAD, which also gave the vibrations, and relaxed with its cell in r²SCAN (our DFT code). The gap with vibrations is from one snapshot, so its difference from the gap at rest is noisy. A gap is at Γ. It passes over one filled level for every 20 anions, and up to as many empty ones that are spread over fewer than ten atoms. The optical permittivity is from r²SCAN in VASP.", "check_against_measurements": {"summary": "Barriers for holes were compared with 18 photoemission values from three groups, mostly of simple oxides on GaN. A change of insulator within one group's values was 0.63 eV off, against 1.03 eV for predicting no change, but among the metal oxides alone it was hardly better than predicting no change. Barriers for electrons failed the same check (1.6 eV off, no better than no change), and oxynitrides, the interface's own dipole and the other properties are unchecked.", "properties": {"barrier for holes": {"bar": "missed, with an error in a change of 0.63 eV, where 0.5 was allowed and predicting no change gives 1.03", "least_change_taken_as_resolved": "0.65 eV"}}, "failed": {"barrier for electrons": "an error in a change of 1.63 eV, against a bar of 0.50 and 1.60 for predicting no change"}}, "known_limit": "Against 12 measured cases on GaN and SiC, ten of this method's conduction edges were within about 0.8 eV, as often high as low. MgO's was about 3 eV too low, and that of an oxide of Al and Ti 1.5 eV too high. So a change in the barrier for electrons between insulators was no better than predicting none.", "caveats": ["By our own rule, a cell is partly crystallised if its cations' strongest Bragg peak is over half a perfect crystal's. Glassy ones have 0.15 to 0.4 of it, and some lie between.", "The hybrid's gaps of these glasses can miss those of real films by about 2 eV either way. Silica's is 9.9 eV against a measured 8.9 (Afanas'ev and Stesmans, 2000), and MgO's barriers on GaN are 2.3 eV for holes and 0.1 for electrons, against a measured 1.2 and 2.8 (Supardan and colleagues, 2019)."], "quench_ps": 13.8, "partly_crystallised": false, "density_g_cm3": 5.204, "optical_permittivity_zz": 4.368, "gap_ev": {"r2scan": 2.269, "hse06": 3.001, "dielectric_dependent_pbe0": 3.57, "dielectric_dependent_pbe0_with_vibrations": 3.51}, "cations": {"La": {"anions_around": 5.55, "median_bond_angstrom": 2.448}, "Y": {"anions_around": 5.35, "median_bond_angstrom": 2.274}}, "largest_force_left_ev_angstrom": 0.023, "structure_from_learned_potential": {"lattice_angstrom": [[11.993, 0.0, 0.0], [0.0, 11.993, 0.0], [0.0, 0.0, 11.993]], "sites_fractional": [["O", 0.3476, 0.8861, 0.8648], ["La", 0.4483, 0.9879, 0.0178], ["Y", 0.6523, 0.1081, 0.4761], ["Y", 0.1882, 0.8418, 0.9658], ["Y", 0.4291, 0.7212, 0.8587], ["Y", 0.3871, 0.2075, 0.5092], ["N", 0.8397, 0.8711, 0.8606], ["O", 0.1206, 0.6534, 0.6711], ["La", 0.9209, 0.7363, 0.0196], ["O", 0.741, 0.3266, 0.8673], ["La", 0.3313, 0.4684, 0.3767], ["La", 0.1657, 0.2869, 0.0244], ["Y", 0.1296, 0.9734, 0.4753], ["O", 0.061, 0.3416, 0.5085], ["O", 0.5894, 0.8187, 0.8779], ["La", 0.8052, 0.6255, 0.296], ["O", 0.9876, 0.2497, 0.9677], ["La", 0.5272, 0.7203, 0.3669], ["Y", 0.7473, 0.5791, 0.5656], ["O", 0.7166, 0.9774, 0.6265], ["O", 0.7453, 0.9836, 0.3731], ["O", 0.5131, 0.3807, 0.7995], ["N", 0.2831, 0.613, 0.2336], ["Y", 0.6814, 0.9722, 0.8077], ["La", 0.628, 0.7283, 0.0745], ["N", 0.7036, 0.7167, 0.4368], ["Y", 0.4627, 0.4976, 0.6606], ["Y", 0.1051, 0.2464, 0.3487], ["La", 0.403, 0.2006, 0.2183], ["N", 0.1157, 0.0673, 0.312], ["O", 0.3499, 0.3646, 0.5862], ["Y", 0.7982, 0.8557, 0.5159], ["O", 0.7273, 0.4565, 0.4098], ["La", 0.0884, 0.5459, 0.2697], ["La", 0.2721, 0.7086, 0.5566], ["O", 0.2939, 0.2717, 0.3612], ["La", 0.6366, 0.237, 0.7255], ["O", 0.7626, 0.6231, 0.9486], ["N", 0.8484, 0.7177, 0.6439], ["La", 0.6108, 0.3973, 0.2677], ["O", 0.9503, 0.6124, 0.1637], ["O", 0.2921, 0.9164, 0.0974], ["O", 0.3634, 0.819, 0.4188], ["O", 0.1955, 0.8768, 0.6205], ["Y", 0.1844, 0.5733, 0.8289], ["Y", 0.4022, 0.2605, 0.8852], ["O", 0.3489, 0.6184, 0.7299], ["O", 0.941, 0.5421, 0.4129], ["N", 0.0988, 0.3554, 0.1908], ["O", 0.5311, 0.2176, 0.3735], ["O", 0.4239, 0.3948, 0.1931], ["Y", 0.7365, 0.717, 0.7951], ["O", 0.2306, 0.1203, 0.5623], ["Y", 0.1659, 0.2813, 0.6534], ["La", 0.9436, 0.0359, 0.9362], ["O", 0.9627, 0.9518, 0.5534], ["O", 0.2745, 0.4281, 0.9489], ["O", 0.5022, 0.603, 0.9854], ["O", 0.7853, 0.8078, 0.1642], ["N", 0.5492, 0.1223, 0.8791], ["O", 0.7975, 0.1155, 0.814], ["O", 0.2839, 0.6751, 0.9588], ["O", 0.4487, 0.5805, 0.4888], ["La", 0.9783, 0.9669, 0.2419], ["Y", 0.8813, 0.0908, 0.6457], ["O", 0.5681, 0.1018, 0.135], ["La", 0.647, 0.4649, 0.9464], ["La", 0.2602, 0.8141, 0.2569], ["La", 0.267, 0.0137, 0.7384], ["N", 0.825, 0.0861, 0.1002], ["La", 0.922, 0.3377, 0.7958], ["O", 0.6235, 0.588, 0.7052], ["O", 0.8698, 0.4503, 0.6317], ["O", 0.1849, 0.5605, 0.4599], ["Y", 0.8643, 0.345, 0.4714], ["O", 0.015, 0.1936, 0.7124], ["O", 0.033, 0.8958, 0.0679], ["Y", 0.353, 0.5402, 0.0773], ["O", 0.3401, 0.1769, 0.0384], ["O", 0.6141, 0.5994, 0.2262], ["N", 0.6999, 0.349, 0.1064], ["Y", 0.6969, 0.9755, 0.2004], ["O", 0.0686, 0.7069, 0.8925], ["N", 0.7705, 0.2134, 0.5674], ["La", 0.0116, 0.8102, 0.7203], ["O", 0.096, 0.4294, 0.7458], ["O", 0.9158, 0.2471, 0.3274], ["La", 0.8949, 0.285, 0.1465], ["O", 0.1132, 0.9579, 0.8407], ["O", 0.093, 0.8331, 0.3506], ["Y", 0.0363, 0.5237, 0.5724], ["O", 0.5418, 0.8656, 0.1689], ["O", 0.2653, 0.2036, 0.7934], ["Y", 0.6835, 0.1832, 0.0103], ["O", 0.5209, 0.1333, 0.6016]]}, "structure_after_r2scan": {"lattice_angstrom": [[12.059, 0.085, 0.068], [0.085, 11.957, 0.319], [0.068, 0.319, 11.995]], "sites_fractional": [["O", 0.3467, 0.8859, 0.8657], ["La", 0.4433, 0.9895, 0.0244], ["Y", 0.6599, 0.1099, 0.4789], ["Y", 0.1883, 0.8312, 0.9663], ["Y", 0.4303, 0.7212, 0.8538], ["Y", 0.3929, 0.2079, 0.5098], ["N", 0.8389, 0.8704, 0.8611], ["O", 0.1208, 0.652, 0.673], ["La", 0.92, 0.7284, 0.0217], ["O", 0.743, 0.3256, 0.8686], ["La", 0.3304, 0.4738, 0.3779], ["La", 0.1676, 0.275, 0.021], ["Y", 0.1296, 0.9726, 0.4727], ["O", 0.068, 0.3509, 0.5001], ["O", 0.5882, 0.8202, 0.8723], ["La", 0.8032, 0.6355, 0.3035], ["O", 0.9878, 0.2414, 0.9679], ["La", 0.5272, 0.7353, 0.3653], ["Y", 0.7479, 0.5834, 0.5726], ["O", 0.7207, 0.9736, 0.6262], ["O", 0.7523, 0.9875, 0.3715], ["O", 0.5153, 0.382, 0.7968], ["N", 0.2618, 0.6051, 0.2239], ["Y", 0.6767, 0.978, 0.8072], ["La", 0.627, 0.7271, 0.0724], ["N", 0.6999, 0.727, 0.4429], ["Y", 0.4647, 0.5019, 0.6562], ["Y", 0.1095, 0.2465, 0.3449], ["La", 0.4169, 0.2151, 0.2168], ["N", 0.0986, 0.0712, 0.3109], ["O", 0.3588, 0.3662, 0.5814], ["Y", 0.8048, 0.858, 0.5161], ["O", 0.7249, 0.4633, 0.4207], ["La", 0.0794, 0.5254, 0.2706], ["La", 0.2704, 0.7094, 0.5548], ["O", 0.2979, 0.2731, 0.3601], ["La", 0.6418, 0.2433, 0.7235], ["O", 0.7601, 0.6242, 0.9477], ["N", 0.8529, 0.7159, 0.6458], ["La", 0.6177, 0.4057, 0.273], ["O", 0.9398, 0.5927, 0.1656], ["O", 0.2888, 0.9006, 0.0964], ["O", 0.3481, 0.8235, 0.4058], ["O", 0.1957, 0.876, 0.6228], ["Y", 0.1869, 0.5675, 0.828], ["Y", 0.402, 0.2607, 0.8794], ["O", 0.3513, 0.6178, 0.7282], ["O", 0.9378, 0.5489, 0.4195], ["N", 0.1081, 0.3485, 0.1793], ["O", 0.5363, 0.2202, 0.3754], ["O", 0.4321, 0.4083, 0.1997], ["Y", 0.7377, 0.7245, 0.794], ["O", 0.2322, 0.1219, 0.5571], ["Y", 0.1679, 0.2826, 0.6466], ["La", 0.9399, 0.0299, 0.9387], ["O", 0.9661, 0.9525, 0.5587], ["O", 0.2825, 0.4194, 0.9462], ["O", 0.5008, 0.6045, 0.9887], ["O", 0.7855, 0.8036, 0.1653], ["N", 0.555, 0.1231, 0.8808], ["O", 0.8004, 0.1156, 0.8104], ["O", 0.2841, 0.6683, 0.9496], ["O", 0.4433, 0.5894, 0.4861], ["La", 0.9707, 0.9637, 0.2443], ["Y", 0.8848, 0.0888, 0.6468], ["O", 0.5673, 0.0979, 0.1376], ["La", 0.6447, 0.467, 0.9383], ["La", 0.2363, 0.8008, 0.2554], ["La", 0.2568, 0.0132, 0.7385], ["N", 0.8235, 0.0832, 0.1019], ["La", 0.9246, 0.3295, 0.7944], ["O", 0.6217, 0.592, 0.7107], ["O", 0.8717, 0.4485, 0.6354], ["O", 0.1845, 0.5678, 0.4613], ["Y", 0.8687, 0.3552, 0.4744], ["O", 0.0195, 0.1899, 0.7057], ["O", 0.0352, 0.88, 0.0761], ["Y", 0.3472, 0.5349, 0.0752], ["O", 0.3472, 0.1735, 0.0397], ["O", 0.6137, 0.6089, 0.2362], ["N", 0.694, 0.3488, 0.1076], ["Y", 0.6962, 0.9712, 0.2026], ["O", 0.068, 0.6968, 0.8962], ["N", 0.7749, 0.2137, 0.5651], ["La", 0.0133, 0.8079, 0.7222], ["O", 0.0994, 0.4247, 0.744], ["O", 0.9189, 0.2782, 0.3232], ["La", 0.8936, 0.2854, 0.1416], ["O", 0.1062, 0.952, 0.8444], ["O", 0.0773, 0.8351, 0.364], ["Y", 0.0359, 0.5303, 0.5748], ["O", 0.5449, 0.8625, 0.1712], ["O", 0.2702, 0.2017, 0.7875], ["Y", 0.6829, 0.1852, 0.0123], ["O", 0.5297, 0.1363, 0.605]]}, "run_times": ["r²SCAN and HSE06 on the channel's crystal in our DFT code (8 atoms): 8 s on 16 vCPUs (Intel Xeon).", "melt, quench and vibrations of the glass with PET-MAD, 6 runs (95 atoms): 1,228 to 1,261 s each on 4 vCPUs (AMD EPYC).", "r²SCAN relaxation of the glass in our DFT code, 6 runs (95 atoms): 163 to 711 s each on 16 vCPUs (AMD EPYC, Intel Xeon).", "levels of the glass in our DFT code, once with HSE06 and twice with dielectric-dependent PBE0, 6 runs (95 atoms): 277 to 1,342 s each on 16 vCPUs (AMD EPYC, Intel Xeon).", "melt and quench of the insulator on the channel with PET-MAD, 10 runs (269 atoms): 788 to 1,867 s each on 16 vCPUs (AMD EPYC, Intel Xeon).", "r²SCAN relaxation of the stack in our DFT code, 10 runs (365 atoms): 252 to 620 s each on 16 vCPUs (AMD EPYC, Intel Xeon)."]}